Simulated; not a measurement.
{"formula": "ZnGa2S4", "space_group": "P-42m", "property": "band gap under pressure", "method": {"name": "r²SCAN, from cells of slightly less and more volume with the shape and atoms relaxed, at 0 K", "program": "dft", "known_error": "In our tests of r²SCAN on nine mostly stiff crystals without moments, the gap's dE/d ln V was on average 1.0 eV from the measured one and its dE/dP 7 meV per GPa, though a soft crystal's error per GPa can be many times that."}, "notes": ["The remaining notes are on the crystal's structure and ground state.", "A real form can lie above another if it is made at high pressure or temperature. DFT can also misrank two forms, as r²SCAN puts rutile above anatase, and hcp Co above bcc.", "The gap in r²SCAN is typically 20 to 30% too narrow, by our tests."], "caution": "The crystal's structure or ground state is in some doubt; see the notes after the results.", "structure": {"cell": {"a": 5.191, "c": 5.387}, "sites": [["Zn", "1a", 0, 0, 0], ["Ga", "2f", 0.5, 0, 0.5], ["S", "4n", 0.2621, 0.2621, 0.2453]], "relaxed_in": "r²SCAN", "starting_structure": "a calculated one from the Materials Project"}, "values": {"gap_slope_with_pressure_meV_per_GPa": 79.0, "gap_slope_with_log_volume_eV": -4.58, "least_direct_gap_slope_with_log_volume_eV": -4.58, "hydrostatic_bulk_modulus_GPa": 58.0}, "ground_state": {"method": "r²SCAN", "program": "dft", "energy_above_hull_meV_per_atom": 9, "band_gap_eV": 2.54, "magnetic_order": "none"}, "notes_on_the_results": {"notes": ["With 2% less and more volume (steps of 0.02 in ln V), and the shape and atoms relaxed, the pressure changes by +1.21 and −1.11 GPa, which is a bulk modulus of 58.0 GPa. Each 1% of volume changes a by 0.29% and c by 0.41%.", "The r²SCAN gap changes by +90 meV when squeezed and by −93 meV when stretched, so dE/d ln V is −4.58 eV and dE/dP is 79.0 meV per GPa.", "The gap stays direct, so the least direct gap has nearly the same slope.", "The remaining notes are on the crystal's structure and ground state.", "The crystal lies 9 meV per atom above another structure of this formula, one from the Materials Project in space group I-4."]}, "run_times": {"this_property": ["r²SCAN relaxation in a fixed cell, 5 runs (7 atoms, 250 k-points): from 10 s (1 step) to 16 s (3 steps) on 4 vCPUs (AMD EPYC), summing to 63 s.", "r²SCAN single point with band energies, 3 runs (7 atoms, bands at 24 k-points): from 7 s (54 k-points) to 8 s (5×5×5 k-mesh) on 4 vCPUs (AMD EPYC), summing to 22 s.", "Together these used 5.7 vCPU-minutes."]}}